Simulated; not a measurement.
{"formula": "LaPdP", "space_group": "I4_1md", "property": "Bader charges", "method": {"name": "r²SCAN, with Bader's analysis of the density", "program": "our DFT code", "known_error": "In our tests on over 100 crystals, our DFT code's and VASP's mean charges of an element differed by 0.01 e in the median, and by about 0.3 e at most, in perchlorates, where our DFT code's match a calculation with all the electrons."}, "notes": ["A Bader charge is not an oxidation state: in a salt it's usually smaller, and in an alloy it also counts how the atoms share the space.", "Our own script averages the atoms' charges, and gives any maximum of the density on a bond between two like atoms of a non-metal or metalloid to those atoms.", "Electrons between the atoms, as in an electride, count as an atom's unless the density has a maximum there."], "caution": "The crystal's structure or ground state is in some doubt; see the notes after the results.", "structure": {"cell": {"a": 4.156, "c": 14.784}, "sites": [["La", "4a", 0, 0, 0], ["Pd", "4a", 0, 0, 0.4156], ["P", "4a", 0, 0, 0.5821]], "relaxed_in": "r²SCAN", "starting_structure": "a calculated one from the Alexandria database"}, "values": {"mean_charges_e": {"La": 1.65, "Pd": -0.63, "P": -1.02}, "mean_basin_volumes_Å3": {"La": 21.2, "Pd": 20.9, "P": 21.7}}, "ground_state": {"method": "r²SCAN", "program": "our DFT code", "energy_above_hull_meV_per_atom": 25, "magnetic_order": "none"}, "notes_on_the_results": {"notes": ["The remaining notes are on the crystal's structure and ground state.", "The crystal lies 25 meV per atom above another structure of this formula, one from the Materials Project in space group P6_3/mmc."]}, "run_times": {"this_property": ["Our DFT code, r²SCAN single point with Bader charges (6 atoms, 800 k-points): 35 s on 4 vCPUs (Intel Xeon)."]}}